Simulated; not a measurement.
{"formula": "Cs2K2RuO4", "space_group": "C2/m", "property": "refractive index and optical absorption", "method": {"name": "r²SCAN by independent particles, moved to HSE06's gap, without excitons, local fields, phonons or spin–orbit coupling", "program": "dft", "known_error": "We have no test on magnets, and in our tests on 54 other crystals with direct gaps over 1.2 eV, it missed the refractive index measured below the gap by 3% on average."}, "notes": ["The onsets share the error of HSE06's gap. In our one test on a magnet of a 4d or 5d metal HSE06's gap was about 2 eV wider than the measured one, and in 44 magnetic insulators of 3d metals it missed by 0.7 eV on average.", "The remaining notes are on the crystal's structure and ground state.", "r²SCAN can choose the wrong magnetic order, or give one to a crystal that really has none."], "caution": "Some of these results are doubtful; see the notes after them.", "values": {"refractive_index_at_long_wavelengths": 1.95, "electronic_permittivity": 3.79, "refractive_index_at_589_nm": 2.17, "refractive_index_at_589_nm_by_polarisation": {"at 28° from c": 1.94, "at 56° from b": 2.16, "at 39° from b": 2.39}, "birefringence_at_long_wavelengths": 0.25, "birefringence_at_589_nm": 0.448, "abbe_number": null, "onset_of_direct_absorption_at_1_per_μm_eV": 2.1, "onset_above_band_gap_eV": 0.13, "onset_of_direct_absorption_at_10_per_μm_eV": 3.59, "direct_absorption_at_589_nm_per_μm": 1.4, "efficiency_of_an_ideal_solar_cell_0.5_μm_thick_by_direct_absorption_percent": 8.0}, "structure": {"cell": {"a": 10.307, "b": 6.506, "c": 6.175, "beta": 110.62}, "sites": [["Cs", "4i", 0.3856, 0, 0.1748], ["K", "4i", 0.1993, 0, 0.583], ["Ru", "2a", 0, 0, 0], ["O", "8j", 0.1115, 0.2053, 0.196]], "relaxed_in": "r²SCAN", "starting_structure": "a calculated one, made by putting other elements into a structure from the Materials Project or the Crystallography Open Database and relaxing it with the learned potential PET-OMat"}, "ground_state": {"method": "r²SCAN", "program": "dft", "energy_above_hull_meV_per_atom": 7, "magnetic_order": "antiferromagnetic", "kind_of_order_is_decided_in_this_method": false}, "notes_on_the_results": {"notes": ["Every transition is moved up by 1.32 eV, which makes the least direct gap 2.06 eV, as in HSE06. The band gap in HSE06 is 1.97 eV, and without phonons nothing is absorbed between the two.", "The transition across r²SCAN's least direct gap is forbidden or nearly so: its Kane energy 2|p|²/m is under 0.01 eV. The first transition at that point whose mean Kane energy is 1 eV or more lies 2.48 eV higher.", "Some polarisation reaches 1 per μm at 2.09 eV, and each has done so by 2.83 eV. But they don't all reach it at once until 3.10 eV.", "Up to 9 eV, the mean ε₂, smoothed by 0.1 eV, has 5 peaks, of which the lowest in energy and the most prominent are 0.33 at 2.2 eV, 3.2 at 3.7 eV, 5.3 at 4.6 eV and 4.0 at 5.4 eV.", "Light of 589 nm lies above the direct gap, so the index there is the real part of a complex one, which we haven't tested and which can change fast with the wavelength. The mean index rises by 0.0498 from 656 to 486 nm, for an Abbe number of 23.6, which doesn't count, since the crystal absorbs at or near those wavelengths.", "Sunlight (AM1.5G) offers 15.3 mA/cm² above the band gap of 1.97 eV, of which a film 500 nm thick on a mirror, with no reflection at its front, absorbs 5.3 by direct transitions. With only the radiative loss of a perfect absorber with that gap, a film's efficiency would be 8.0%. That is as uncertain as the absorption near the edge.", "The shift exceeds the gap that it corrects, so the strength of the absorption near the edge is uncertain. Where that absorption is strong, the index is uncertain too, even at long wavelengths. In a magnet one shift for all transitions is crude, and those within an ion's own shell, which colour many such crystals, are missing.", "The remaining notes are on the crystal's structure and ground state.", "The magnetic order is undecided, since the lowest states are too close to rank with confidence.", "The gap depends on the order: in r²SCAN and on the same k-points, another state, with a net moment of 2.0 μB per formula unit, has a gap that is 0.12 eV narrower.", "Without a U, the gap in r²SCAN of a compound with moments on an open d shell can be several times too narrow.", "The ground state leaves out spin–orbit coupling, which is strong on Ru, and can change or remove the moments, and with them the order and any gap."]}, "run_times": {"this_property": ["HSE06 single point with band energies (18 atoms, 24 k-points, bands at 5 k-points, spin-polarised): 29 s on 16 vCPUs (AMD EPYC).", "r²SCAN single point with independent-particle optics (18 atoms, 96 k-points, 48-point k-mesh for the optics, 160 bands, k·p interpolation between the k-points, spin-polarised): 64 s on 16 vCPUs (Intel Xeon).", "r²SCAN single point with independent-particle optics (18 atoms, 96 k-points, 1 k-point for the optics, 36 empty bands, spin-polarised): 38 s on 16 vCPUs (AMD EPYC).", "Together these used 35 vCPU-minutes."]}}